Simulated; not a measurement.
{"formula": "Mg2In2Se5", "space_group": "P-3m1", "property": "point defect", "of": {"defect": "Se vacancy", "site": ["Se", "1a", 0, 0, 0]}, "method": {"name": "DD-RSH-CAM supercell at one k-point, with the atoms held where r²SCAN+rVV10 left them after a search in PBEsol, and corrected for its size", "program": "VASP 6.6.1, with our DFT code for the band gap and the permittivities, and pydefect 0.10.1 for the correction", "known_error": "Seven anion vacancies' levels were 0.2 eV from measured ones on average."}, "notes": ["A shallow level's depth isn't the hybrid's own, since the model takes its mass and permittivity from the study in r²SCAN."], "caution": "Some of these results are doubtful; see the notes after them.", "structure": {"cell": {"a": 4.021, "c": 16.431}, "sites": [["Mg", "2d", "1/3", "2/3", 0.0957], ["In", "2d", "1/3", "2/3", 0.6714], ["Se", "1a", 0, 0, 0], ["Se", "2d", "1/3", "2/3", 0.404], ["Se", "2d", "1/3", "2/3", 0.8233]], "relaxed_in": "r²SCAN+rVV10", "starting_structure": "a calculated one, made by putting other elements into a structure from the Materials Project or the Crystallography Open Database and relaxing it with the learned potential PET-OMat"}, "values": {"host_band_gap_eV": 1.87, "stable_charges": [2, 1, 0], "further_charges_may_be_stable": true, "transition_levels": [{"charges": "+2/+1", "above_valence_band_eV": 1.81, "below_conduction_band_eV": 0.06, "kind": "shallow donor"}, {"charges": "+1/0", "above_valence_band_eV": 1.86, "below_conduction_band_eV": 0.01, "kind": "shallow donor"}]}, "ground_state": {"method": "r²SCAN+rVV10", "program": "our DFT code", "energy_above_hull_meV_per_atom": 11, "magnetic_order": "none"}, "notes_on_the_results": {"notes": ["Charges from +2 to 0 were calculated, in a supercell of 63 atoms whose images lie 10.6 Å apart. There, at one mean-value k-point, away from Γ, VASP relaxed eight defect structures with PBEsol, and then, with r²SCAN+rVV10, the best at each charge that the defect held. A relaxation stops, often at its first step in the second functional, once it is predicted to gain under 4 meV more in the first or 8 meV in the second, and that gain is counted. One that runs out of steps may have up to 50 meV left. The size correction (after Kumagai and Oba) uses a static permittivity of 9.0 to 13.5 by axis. Of three sites it is on the one that is lowest at a charge of +2, by 0.56 and 1.85 eV in PBEsol. Its other charges were started only there, and on another site its levels may differ.", "VASP then ran DD-RSH-CAM on two of the defect's structures and on the perfect cell, with the atoms held. Those are the states that were stable in r²SCAN or might become so, and the hybrid hasn't tested any other charge. The valence-band top is the perfect cell's highest level, moved by r²SCAN's step from its k-point to the true top, and the gap of 1.9 eV is DD-RSH-CAM's by our DFT code. DD-RSH-CAM's share of exact exchange falls from 100% at short range to 16% at long range, which is the inverse of the crystal's electronic permittivity, and is half way between at 0.4 Å.", "As the Fermi level rises through the gap, the defect's charge seems to go from +2 to +1, then 0. (+2/+1) is shallow: no deeper state of its electron was found, and a hydrogen-like model with a calculated band mass of 0.16 free-electron masses binds it by roughly 0.062 eV. (+1/0) is shallow: no deeper state of its electron was found, and a hydrogen-like model with a calculated band mass of 0.16 free-electron masses binds it by roughly 0.015 eV. No negative state was found to be stable in the gap.", "Counting from the valence-band top, the study from r²SCAN+rVV10's energies, in HSE06's gap of 1.4 eV, has (+2/+1) shallow, about 0.062 eV from the conduction-band bottom by a hydrogen-like model; (+1/0) shallow, about 0.015 eV from the conduction-band bottom by a hydrogen-like model.", "At a charge of +2, its 6 nearest Mg (at first 2.80 Å away) move about 0.35 Å outwards.", "In DD-RSH-CAM some of the charge is in a band at a charge of +1, so that state is left out.", "No run was made at a negative charge, since the search stops where PBEsol shows no level of the defect's own for more electrons, so such a state isn't ruled out.", "These further numbers aren't settled. A state at a charge of +1 isn't counted, since some of the charge is in a band. If it is counted, then by DD-RSH-CAM's own states, at +2 and +1, (+2/+1) lies 0.73 eV inside the conduction band. The energy of so spread an electron depends on the cell. At its one k-point, the perfect crystal's lowest empty level lies 1.09 eV above the conduction-band bottom, and the electron gains up to 0.24 eV by exchange with itself.", "The study in r²SCAN has these doubts, which the hybrid hasn't tested. A separate search, for the crystal's doping limits, found this defect lower, with a formation energy at the valence-band top of 2.81 eV at a charge of −1 and 4.25 eV at −2, though perhaps on another site. So a stable charge or a level may be missing or wrong here.", "The remaining notes are on the crystal's structure and ground state.", "At its size, the gap in r²SCAN+rVV10 is typically 20 to 40% too narrow, by our tests, and can be under half the real one."]}, "run_times": {"this_property": ["Our DFT code, r²SCAN DFPT permittivity and Born charges with their ground state (9 atoms, 144 k-points, 288-point k-mesh for the density and further k-points of its own for the field's response): 2.7 min on 4 vCPUs (AMD EPYC 9R45).", "Our DFT code, RPA@r²SCAN dielectric matrix at one q-point with its ground state (9 atoms, 4 k-points, 960 empty bands, 150 eV screening cutoff): 18 s on 16 vCPUs (Intel Xeon).", "Our DFT code, DD-RSH-CAM single point (9 atoms, 98 k-points): 48 s on 16 vCPUs (Intel Xeon).", "Our DFT code, r²SCAN single point, 2 runs (9 atoms): 5 s (72 k-points) and 7 s (225 k-points) on 4 vCPUs.", "Our DFT code, r²SCAN single point with band energies, 2 runs (9 atoms, 72 k-points): 6 s (bands at 4 k-points) and 10 s (bands at 59 k-points) on 4 vCPUs.", "Our DFT code, HSE06 single point (9 atoms, 98 k-points): 62 s on 16 vCPUs (Intel Xeon).", "Our DFT code, r²SCAN single point with band energies (9 atoms, 98 k-points, bands at 4 k-points): 7 s on 4 vCPUs (Intel Xeon 6975P-C).", "Our DFT code, r²SCAN DFPT Γ-point phonons, permittivity and Born charges with their ground state (9 atoms, 144 k-points, 288-point k-mesh for the density and further k-points of its own for the field's response): 3.3 min on 4 vCPUs (AMD EPYC 9R45).", "pydefect, finite-size charge corrections, 11 runs: 2 to 4 s each on 4 vCPUs, summing to 27 s.", "Its runs, timed or not, include those on the perfect crystal, and the semilocal search for the defect's structures."]}}